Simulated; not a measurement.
{"formula": "Ag2ZrF7", "space_group": "C2/c", "property": "refractive index and optical absorption", "method": {"name": "r²SCAN by independent particles, moved to HSE06's gap, without excitons, local fields, phonons or spin–orbit coupling", "program": "dft", "known_error": "We have no test on magnets, and in our tests on 54 other crystals with direct gaps over 1.2 eV, it missed the refractive index measured below the gap by 3% on average."}, "notes": ["In a magnet one shift for all transitions is crude, and those within an ion's own shell, which colour many such crystals, are missing.", "The onsets share the error of HSE06's gap. We have no test on such magnets, and in our tests on 44 magnetic insulators of 3d metals HSE06 missed the measured gap by 0.7 eV on average.", "The remaining notes are on the crystal's structure and ground state.", "r²SCAN can choose the wrong magnetic order, or give one to a crystal that really has none."], "caution": "Some of these results are doubtful; see the notes after them.", "values": {"refractive_index_at_long_wavelengths": 2.51, "electronic_permittivity": 7.18, "refractive_index_at_589_nm": 1.47, "refractive_index_at_589_nm_by_polarisation": {"at 5° from a": 0.91, "nearly perpendicular to the ab plane": 1.71, "along b": 1.78}, "birefringence_at_long_wavelengths": 2.097, "birefringence_at_589_nm": 0.862, "abbe_number": null, "onset_of_direct_absorption_at_1_per_μm_eV": 0.91, "onset_above_band_gap_eV": 0.15, "onset_of_direct_absorption_at_10_per_μm_eV": 0.99, "direct_absorption_at_589_nm_per_μm": 7.0, "efficiency_of_an_ideal_solar_cell_0.5_μm_thick_by_direct_absorption_percent": 19.4}, "structure": {"cell": {"a": 11.917, "b": 6.282, "c": 7.421, "beta": 120.16}, "sites": [["Ag", "8f", 0.1642, -0.004, 0.228], ["Zr", "4e", 0, 0.5062, 0.25], ["F", "4e", 0, 0.8852, 0.25], ["F", "8f", 0.076, 0.3576, 0.0548], ["F", "8f", 0.1218, 0.2631, 0.4207], ["F", "8f", 0.1845, 0.3681, 0.8259]], "relaxed_in": "r²SCAN", "starting_structure": "a calculated one from the Alexandria database"}, "ground_state": {"method": "r²SCAN", "program": "dft", "energy_above_hull_meV_per_atom": 16, "magnetic_order": "ferromagnetic", "kind_of_order_is_decided_in_this_method": false}, "notes_on_the_results": {"notes": ["Every transition is moved up by 0.44 eV, which makes the least direct gap 0.91 eV, as in HSE06. The band gap in HSE06 is 0.76 eV, and without phonons nothing is absorbed between the two.", "The transition across r²SCAN's least direct gap, at Γ, is weak: its Kane energy 2|p|²/m is 0.18 eV, as a mean over polarisations. No transition at that point up to 3.0 eV higher has a mean Kane energy of 1 eV. But absorption is strong just above that gap, so the transition across the least direct gap doesn't describe the edge.", "Some polarisation reaches 1 per μm at 0.91 eV, and at 1.05 eV all of them do, a spread of 0.14 eV. The first polarisation lies at 5° from a and the last nearly perpendicular to the ab plane, 90° apart.", "Up to 8 eV, the mean ε₂, smoothed, has peaks of 23 at 1.1 eV, 0.73 at 2.2 eV and 0.76 at 3.6 eV.", "Light of 589 nm lies above the direct gap, so the index there is the real part of a complex one, which we haven't tested and which can change fast with the wavelength. The mean index rises by 0.1051 from 656 to 486 nm, for an Abbe number of 4.5, which doesn't count, since the crystal absorbs at or near those wavelengths.", "The mean indices, the absorption, its onsets and the efficiency are from n and k averaged over the three principal polarisations, whose permittivities are the eigenvalues of the complex tensor. The electronic permittivity is the mean of those eigenvalues in the static limit, and so needn't be the mean index squared. At 589 nm the three polarisations have indices of 0.91, 1.71 and 1.78, and coefficients 4πk/λ of 18, 1.2 and 2.2 per μm. The onsets that are given for single polarisations are for linear ones, which needn't be these. Where the polarisations differ much, a real film or powder can be far from their mean, depending on its grains' size and orientation. Strong transitions at lower photon energies push at least one polarisation's ε₁ near or below zero there. Local fields and those transitions' lifetimes would move and weaken that resonance, so the values at this wavelength are only rough.", "Sunlight (AM1.5G) offers 57.3 mA/cm² above the band gap of 0.76 eV, of which a film 500 nm thick on a mirror, with no reflection at its front, absorbs 44.8 by direct transitions. With only the radiative loss of a perfect absorber with that gap, a film's efficiency would be 19.4%.", "At photon energies where a polarisation has a negative ε₁ and an ε₂ under 0.05, it reflects light and hardly absorbs it, so its k counts as zero in the absorption, the onsets and the efficiency. That holds for a uniform film, and for these smeared lines, which have no far tails. Lines with tails could absorb much of that light, and so could a film of very fine grains, unless all three ε₁ are negative. Counting that k would raise the efficiency from 19.4 to 22.1%. Part of the solar current comes from photon energies at which a polarisation has a negative ε₁, and a flat face would reflect over 90% of its light. Leaving those k out would lower the efficiency from 19.4 to 16.2%.", "The remaining notes are on the crystal's structure and ground state.", "The magnetic order is undecided, since the lowest states are too close to rank with confidence.", "The gap depends on the order: in r²SCAN and on the same k-points, another state, with opposed spins and no net moment, has a gap that is 0.12 eV wider.", "Without a U, the gap in r²SCAN of a compound with moments on an open d shell can be several times too narrow."]}, "run_times": {"this_property": ["HSE06 single point with band energies (20 atoms, 30 k-points, bands at 4 k-points, spin-polarised): 77 s on 16 vCPUs (AMD EPYC).", "PBEsol+U single point, 2 runs (20 atoms, 16 k-points, spin-polarised): 6 to 9 s each on 4 vCPUs (AMD EPYC).", "PBEsol+U search for the lowest filling of the orbitals (20 atoms, 16 k-points, spin-polarised, light settings): 18 s on 4 vCPUs (Intel Xeon Platinum 8259CL).", "HSE06 single point with band energies (20 atoms, 30 k-points, bands at 4 k-points, spin-polarised): 4.5 min on 16 vCPUs (AMD EPYC).", "r²SCAN single point with independent-particle optics, 2 runs (20 atoms, 180 k-points, spin-polarised): 38 s (1 k-point for the optics, 33 empty bands) and 17 min (65 empty bands) on 16 vCPUs (AMD EPYC).", "Together these used 6.2 vCPU-hours."]}}